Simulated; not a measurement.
{"property": "capture of carriers at a defect's level", "host": "zinc-blende CdTe", "formula": "CdTe", "space_group": "F-43m", "defect": "Ta on a site of Cd", "symbol": "Ta_Cd", "level": "(+3/+2)", "series": ["Capture at the levels of Ta_Cd in zinc-blende CdTe", "Capture at the (+3/+2) level of Ta_Cd in zinc-blende CdTe, alone and with a neighbouring defect", "Capture at the (+3/+2) level of defects on a site of Cd in zinc-blende CdTe", "Capture at the (+3/+2) level of Ta on a cation's site, in several hosts"], "method": "Every value is calculated by DFT, and not measured, in our plane-wave PAW DFT code. Each is under its method's name: the screened hybrid HSE06; DD-r²SCAN, which is r²SCAN with a share of 1/ε∞ = 0.133 of unscreened exact exchange; the middle-range hybrid HISS; or plain r²SCAN, whose gap is too narrow. The cell has 216 sites, on r²SCAN's lattice, with one mean-value k-point and smooth cutoffs centred on 330 eV (HSE06 and HISS) and 540 eV (DD-r²SCAN and r²SCAN). The defect's runs and the band edges take large frozen cores for Cd and Te. Each charge's start came from a search of many sites, shapes and spins in r²SCAN and HSE06. HSE06 relaxed those starts. To find two states that a downhill path joins, one charge's structure is then given the other charge and relaxed. Each method relaxed both states at those spins, and followed each along the line through the minima, with closed shells kept unpolarised. Lower electronic states were searched for at both minima's structures, and not at the other points. The points take a looser SCF tolerance than the default, which moved a test's energy by under 0.2 meV. Where the carrier leaves its orbital on the defect, the difference of the two curves is extended as a straight line. Levels have Kumagai and Oba's correction (Phys. Rev. B 89, 195205), and count from that method's own band edges. The ions beyond the cell are added, as a second vibration that a point charge displaces, to the relaxation energies, Huang–Rhys factors, light, barriers and cross-sections. Cross-sections follow Alkauskas, Yan and Van de Walle (Phys. Rev. B 90, 075202), on each method's anharmonic curves. All take HSE06's electron–phonon coupling with the bands within 26 meV of the edge, uncorrected for the cell's charge, and a point charge's Sommerfeld factor at HSE06's harmonic mean mass. That analysis is by our own code. There is no spin–orbit coupling, dispersion term, vibrational entropy or narrowing of the gap by vibrations.", "lab_check": {"result": "This kind missed most of the marks that were set before it was compared with measurements. Only its levels passed. The figures are HSE06's, mostly for Si, Ge and GaN, and no gate oxide or silicon nitride was checked.", "levels": "Passed in HSE06 and DD-r²SCAN, and missed in the other two. 55 of 57 were found, and missed by 0.13 eV on average (10% of the gap), and by up to 0.67. DD-r²SCAN's missed by 0.13, HISS's by 0.18 and r²SCAN's by 0.28. Differences within a host missed by 0.14 eV, which is 90% of their mean size, though those over 0.2 eV had the right sign in 93% of pairs. The only three in oxides (Ga₂O₃ and ZnO) were all about 0.4 eV too shallow (34 to 71% of their depth). HSE06's gaps of GaN and AlN are 8% too narrow, and the other hybrids' 5 to 16% too wide. Oxides' gaps may be further off.", "relaxation_energies": "Missed. 20 were too large by 0.17 eV on average (53% of the measured mean), as an offset and not a factor, and the other hybrids' were larger still. In GaN about 0.07 eV of that comes from how the measured ones are defined. Changes within a host were good to 28%, and those over 0.1 eV had the right sign in 96% of pairs. Ten phonon energies were 37% too low, largely as they leave out the ions beyond the cell.", "light": "Missed. All 16 energies were too low, by 0.45 eV on average (17%; DD-r²SCAN's missed by 12% and HISS's by 11%) and by up to 1.3 in ZnO, though changes over 0.2 eV within a host all had the right sign. Ten widths in GaN were within 11% on average, but their order was unreliable.", "cross_sections": "Missed badly. 30 of 44 got a value. The 16 that release under three times their relaxation energy were off by a median factor of 10, and by up to 10⁵. The other 14 were off by a median factor of about 6,000, and by up to 10¹⁰ or more, nearly all too low, as were all 7 at attractive centres.", "barriers": "Missed. The cross-sections' own had a value for only 11, which missed by 0.02 eV on average, or as much as their size. Of the 16 classical barriers on the curves, 8 were under 0.1 eV, and the rest were 0.12 to 2.3 eV. So a high barrier or a small cross-section here doesn't show that the real capture is slow."}, "known_error": "A random sample, of 69 levels of 25 defects, was repeated in HSE06 in a cell about twice as large, at one k-point. In gaps over 2 eV the levels moved by 0.3% of the gap on average, the relaxation energies by 1.5% of their mean and the barriers by 5% of theirs. In narrower gaps those were 1.3%, 7% and 27%, the last mostly in a few cases. Cross-sections typically moved under twofold, but at worst by over 10⁵ (in Ge). By the later, fuller set of those repeats, about one in nine distances between the minima, and one in seven Huang–Rhys factors, moved by 10% or more. Searching 26 crossings in all coordinates changed their barriers by about 20% of their mean, and lowered 5 by over 0.1 eV. In a small cell, VASP's HSE06 repeated 172 sums of the two relaxation energies to 0.3% of their mean in the wider gaps, and to 0.5% in the narrower. In one more it ended in another electronic state, and was 55% higher. A barrier that rests on an extended curve is rough. Searching 47 defects again, with three times the random moves, found a state that was over 0.1 eV lower at 5 of their 154 stable charges (3%), all in oxides.", "definitions": "Q is the mass-weighted distance along the straight line from the higher charge's minimum (x = 0) to the lower's (x = 1). A charge's relaxation energy is its energy at the other's structure above its own minimum. Its phonon energy is from the cell's curvature along Q about that minimum, and its Huang–Rhys factor counts the phonons in its relaxation. A barrier on the curves is the least classical energy at which the two states meet, with the carrier at its band's edge. Tunnelling or a crossing off the line can make a real activation energy far lower, and a repulsive centre's field adds to it. Marcus's is (released − λ)²/4λ, for the mean relaxation energy λ, where the two are within twofold. A capture is inverted if it releases more than the final charge's relaxation energy. Light's energies are vertical ones, between the level and that band's edge. They're given where they lie in the gap and both charges keep the carrier on the defect, and don't show that it glows. A width is at half height, for a Gaussian. It takes one vibration along the line for all those in the cell, and so is narrower than they would give wherever soft and stiff ones both take part. A cross-section is for direct capture by many phonons alone, into one final structure, and is the coefficient over √(3kT/m), with the density-of-states mass. It leaves out capture through excited or hydrogen-like states, other vibrations, Auger capture and light, so a real one can be far larger. The carrier is taken to be in its band, though many oxides trap holes by themselves. A host's atom between the sites, with an empty site beside it, has sometimes just swung aside by about 1 Å, with its bonds whole. A small v is a vacancy.", "band_gap_eV": {"HSE06": 1.51, "DD-r²SCAN": 1.8, "HISS": 1.85, "r²SCAN": 1.17}, "level_above_valence_band_eV": {"HSE06": 0.21, "DD-r²SCAN": 0.28, "HISS": 0.17, "r²SCAN": 0.07}, "distance_between_the_minima_u½Å": {"HSE06": 3.67, "DD-r²SCAN": 3.68, "HISS": 3.92, "r²SCAN": 3.33}, "longest_move_of_an_atom_Å": {"HSE06": 0.09, "DD-r²SCAN": 0.09, "HISS": 0.1, "r²SCAN": 0.08}, "part_of_each_relaxation_energy_from_ions_beyond_the_cell_eV": 0.04, "states": [{"charge": 3, "net_spin_μB": 0, "structure_in_HSE06": "One Ta lies on a 4-fold site of Cd, with 4 Te at 2.63 Å.", "relaxation_energy_eV": {"HSE06": 0.27, "DD-r²SCAN": 0.28, "HISS": 0.32, "r²SCAN": 0.22}, "phonon_energy_meV": {"HSE06": 12, "DD-r²SCAN": 12, "HISS": 12, "r²SCAN": 12}, "Huang_Rhys_factor": {"HSE06": 22.0, "DD-r²SCAN": 22.0, "HISS": 25.0, "r²SCAN": 18.0}}, {"charge": 2, "net_spin_μB": 1, "structure_in_HSE06": "One Ta lies on a 4-fold site of Cd, with 4 Te at 2.68 Å.", "relaxation_energy_eV": {"HSE06": 0.3, "DD-r²SCAN": 0.3, "HISS": 0.35, "r²SCAN": 0.25}, "phonon_energy_meV": {"HSE06": 13, "DD-r²SCAN": 13, "HISS": 13, "r²SCAN": 13}, "Huang_Rhys_factor": {"HSE06": 22.0, "DD-r²SCAN": 22.0, "HISS": 25.0, "r²SCAN": 18.0}}], "electron_capture": {"reaction": "Ta_Cd(+3) + e⁻ → Ta_Cd(+2)", "centre": "attractive", "energy_released_eV": {"HSE06": 1.31, "DD-r²SCAN": 1.52, "HISS": 1.68, "r²SCAN": 1.1}, "barrier_rests_on_an_extended_curve_in": "HSE06, DD-r²SCAN and r²SCAN", "barrier_on_the_curves_eV": {"HSE06": 0.8, "DD-r²SCAN": 1.1, "HISS": 1.23, "r²SCAN": 0.66}, "Marcus's_barrier_eV": {"HSE06": 0.92, "DD-r²SCAN": 1.31, "HISS": 1.34, "r²SCAN": 0.8}, "emitted_light_eV": {"HSE06": 1.01, "DD-r²SCAN": 1.22, "HISS": 1.33, "r²SCAN": 0.86}, "its_width_at_0_K_eV": {"HSE06": 0.15, "DD-r²SCAN": 0.15, "HISS": 0.16, "r²SCAN": 0.14}, "absorbed_light_that_frees_the_carrier_eV": {"DD-r²SCAN": 1.8}, "doubts_on_the_cross_section": "In HSE06 the capture releases over three times its relaxation energy, where one vibration gives far too little, and other routes usually take over. The coupling along the line is very weak, as it is where symmetry forbids it, so other vibrations, or a band just past the edge, may carry the capture. An attractive centre often captures much faster through its hydrogen-like states.", "direct_multiphonon_cross_section_at_300_K_cm²": {"HSE06": "under 1e-24", "DD-r²SCAN": "under 1e-24", "HISS": "under 1e-24", "r²SCAN": "under 1e-24"}, "in_HSE06": {"coupling_eV_per_u½Å": 0.0, "coupling_taken_at": "Ta_Cd(+2)", "Sommerfeld_factor_at_300_K": 14.0}}, "hole_capture": {"reaction": "Ta_Cd(+2) + h⁺ → Ta_Cd(+3)", "centre": "repulsive", "energy_released_eV": {"HSE06": 0.21, "DD-r²SCAN": 0.28, "HISS": 0.17, "r²SCAN": 0.07}, "barrier_on_the_curves_eV": {"HSE06": 0.0, "DD-r²SCAN": 0.0, "HISS": 0.02, "r²SCAN": 0.03}, "Marcus's_barrier_eV": {"HSE06": 0.01, "DD-r²SCAN": 0.0, "HISS": 0.02, "r²SCAN": 0.03}, "absorbed_light_that_frees_the_carrier_eV": {"HSE06": 0.5, "DD-r²SCAN": 0.58, "HISS": 0.52, "r²SCAN": 0.31}, "doubts_on_the_cross_section": "The coupling along the line is very weak, as it is where symmetry forbids it, so other vibrations, or a band just past the edge, may carry the capture. The coupling is that of one of several orbitals of nearly the same energy, so the carrier's own may differ.", "direct_multiphonon_cross_section_at_300_K_cm²": {"HSE06": 4.3e-23, "DD-r²SCAN": 6.5e-23, "HISS": 2e-23, "r²SCAN": 8.8e-24}, "its_range_among_the_hybrids_in_decades": 0.5, "in_HSE06": {"coupling_eV_per_u½Å": 0.0, "coupling_taken_at": "Ta_Cd(+3)", "Sommerfeld_factor_at_300_K": 0.0021, "coefficient_at_300_K_cm³_per_s": 5.6e-16, "cross_section_cm²": {"150 K": 8.1e-24, "450 K": 8.5e-23}, "its_activation_energy_near_300_K_eV": 0.05}}, "agreement_between_methods": {"the_level_lies": {"in the gap's lower half": "HSE06, DD-r²SCAN, HISS and r²SCAN"}, "the_lower_barrier_on_the_curves_is": {"the hole's": "HSE06, DD-r²SCAN, HISS and r²SCAN"}, "the_electron's_capture_is": {"inverted": "HSE06, DD-r²SCAN, HISS and r²SCAN"}, "the_hole's_capture_is": {"not inverted": "HSE06, HISS and r²SCAN", "inverted": "DD-r²SCAN"}, "range_of_λ_among_the_hybrids_as_percent_of_its_mean": 17}, "atoms_in_HSE06": {"orbital_that_takes_the_carrier": "By Löwdin's projections at x = 0.5 and one k-point, which can make like atoms differ, it has 63% on Ta1 (mostly d), and 1% on the half of the atoms that is furthest from the defect.", "bonds_and_near_distances_that_change_most_Å_from_+3_to_+2": ["Cd6–Te1 3.103 → 2.973", "Cd5–Te1 3.102 → 2.974", "Cd4–Te2 3.097 → 2.972", "Cd2–Te4 3.096 → 2.972", "Cd3–Te3 3.096 → 2.972", "Cd1–Te4 3.095 → 2.972"], "columns": "atom | place at x = 0, in Å from the defect's middle | move to x = 1, in Å | moments at x = 0 and 1, in μB | Bader charges likewise", "nearest_atoms": ["Ta1 | 0.00 0.00 0.00 | 0.00 0.00 0.00 | 0.00 0.81 | 1.54 1.44", "Te1 | -1.52 1.52 -1.52 | -0.02 0.06 -0.02 | 0.00 0.02 | -0.68 -0.71", "Te2 | -1.52 -1.52 1.51 | -0.02 -0.06 0.02 | 0.00 0.02 | -0.68 -0.71", "Te3 | 1.51 -1.52 -1.52 | 0.02 -0.06 -0.02 | 0.00 0.02 | -0.68 -0.71", "Te4 | 1.52 1.52 1.52 | 0.02 0.06 0.02 | 0.00 0.02 | -0.68 -0.71", "Cd1 | 3.37 3.38 -0.12 | -0.05 -0.05 0.05 | 0.00 0.01 | 0.63 0.62", "Cd2 | -0.13 3.38 3.37 | 0.05 -0.05 -0.06 | 0.00 0.01 | 0.63 0.62", "Cd3 | -0.12 -3.37 -3.38 | 0.05 0.05 0.05 | 0.00 0.01 | 0.63 0.62", "Cd4 | -3.38 -3.37 -0.13 | 0.06 0.06 0.05 | 0.00 0.01 | 0.63 0.62", "Cd5 | -3.38 3.38 0.12 | 0.06 -0.06 -0.05 | 0.00 0.01 | 0.63 0.62", "Cd6 | 0.12 3.38 -3.38 | -0.05 -0.06 0.06 | 0.00 0.01 | 0.63 0.62"]}, "curves_in_HSE06": {"columns": "x | Q in u½Å | the cell's energy in eV above its own minimum, of Ta_Cd(+3) | of Ta_Cd(+2). Brackets mark a point that the curve leaves out, as one charge's electrons are changing their state there or before it, and a dash one that wasn't obtained.", "points": ["-3.57 | -13.08 | 2.602 | –", "-2.60 | -9.52 | 1.396 | (2.673)", "-1.68 | -6.14 | 0.591 | 1.656", "-0.79 | -2.89 | 0.134 | 0.775", "0.00 | 0.00 | 0.000 | 0.254", "0.25 | 0.92 | 0.014 | 0.145", "0.50 | 1.83 | 0.056 | 0.066", "0.75 | 2.75 | 0.129 | 0.017", "1.00 | 3.67 | 0.231 | 0.000", "1.73 | 6.33 | 0.718 | 0.152", "2.43 | 8.90 | 1.484 | 0.623", "3.10 | 11.36 | 2.529 | 1.426", "3.76 | 13.78 | (3.850) | 2.514"]}, "host_crystal": {"primitive_cell_Å": ["3.2787 -3.2787 0.0000", "-3.2787 0.0000 -3.2787", "3.2787 3.2787 0.0000"], "supercell_matrix": [[-3, -6, -3], [-3, 0, 3], [-3, 0, -3]], "nearest_image_Å": 19.7, "means_over_directions_in_r²SCAN": {"optical_permittivity": 7.52, "static_permittivity": 10.7, "mean_longitudinal_optical_phonon_meV": 20}, "masses_of_one_band_and_valley_in_HSE06": {"electron": {"density_of_states": 0.097, "harmonic_mean": 0.097}, "hole": {"density_of_states": 0.79, "harmonic_mean": 0.22}}}, "run_times": ["HSE06 relaxation and search for lower electronic states in our DFT code, 3 runs (216 atoms): 40 to 146 s each on one H100.", "HSE06 in our DFT code: both charges' relaxations, the points of both curves, and the searches for lower electronic states (216 atoms): 639 s on one H100.", "HSE06 relaxation of the perfect supercell, and band edges in the primitive cell, in our DFT code (216 atoms): 21 s on one H100.", "HSE06 electron–phonon couplings with the band edges in our DFT code (216 atoms): 412 s on one H100.", "DD-r²SCAN in our DFT code: both charges' relaxations, the points of both curves, and the searches for lower electronic states (216 atoms): 1,422 s on one H100.", "DD-r²SCAN relaxation of the perfect supercell, and band edges in the primitive cell, in our DFT code (216 atoms): 25 s on one H100.", "HISS in our DFT code: both charges' relaxations, the points of both curves, and the searches for lower electronic states (216 atoms): 679 s on one H100.", "HISS relaxation of the perfect supercell, and band edges in the primitive cell, in our DFT code (216 atoms): 27 s on one H100.", "r²SCAN in our DFT code: both charges' relaxations, the points of both curves, and the searches for lower electronic states (216 atoms): 9,045 s on 32 vCPUs (AMD EPYC 9755).", "r²SCAN relaxation of the perfect supercell, and band edges in the primitive cell, in our DFT code (216 atoms): 107 s on 32 vCPUs (Intel Xeon)."]}